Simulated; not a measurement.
{"material": "amorphous Si₆₃Al₃₇ oxynitride with 35% N", "family": "silicate glasses and oxynitrides", "design": {"base": "Si", "second": "Al", "second_percent": 37, "third": null, "third_percent": 0, "fourth": null, "fourth_percent": 0, "nitrogen": 35}, "nominal_atomic_percent": {"Al": 14.54, "N": 21.25, "O": 39.46, "Si": 24.76}, "method": "One cell of this glass, which learned potentials quenched from the melt and DFT then relaxed. One cell's values scatter about the glass's. Springs kept the hot anions from pairing. So fast a quench leaves more disorder than a real glass has, and the composition may really crystallise or unmix. VASP then calculated the cells in r²SCAN+rVV10 at one k-point, without spin. A cell counts as relaxed if no force is over 0.15 eV/Å. A learned potential proposes how the ions follow a strain or a field, and directions in which it slides are pinned. That can leave one cell's modulus a fifth too high. The moduli are Voigt's averages, an upper bound. Neighbours are counted within 1.32 times the cation's usual distance to its three nearest anions, and their means are over the cations. The mean bond length averages each kind of bond's median. The formation energy is from the elements' crystals and molecules, whose runs had their own cutoff and k-meshes, with no correction. The electrons' responses are plain r²SCAN's. The spectrum is of independent electrons on a finer mesh, with the empty bands raised by HSE06's shift. Tauc's line is fitted where α is 30,000 to 200,000 per cm, and no gap is given where it ends well below the cells' lowest transitions. The index is at 633 nm, from ε∞ in a finite field, with that spectrum's dispersion.", "check_against_measurements": {"summary": "Against measurements on dense films and bulk glasses of oxides and oxynitrides, this method's mean error, and its root-mean-square error in a change, were: density 1% low and 5% (45 cases); Young's modulus 18% low and 21% (29 cases); index 1% high and 3% (34 cases); dielectric constant κ 3% low and 37% (76 cases); Tauc gap 13% low and 23% (31 cases, and 1 with no value). Over amorphous materials of all sorts, they were 1% high and 2% for 50 bond lengths, and 1% high and 13% for 53 coordination numbers. No formation energy or thermal conductivity was compared.", "properties": {"density": {"bar": "met", "least_change_taken_as_resolved": "12%"}, "Young's modulus": {"bar": "missed, with an error in a change of 21% (23% among films), against a bar of 11% and 64% for predicting no change", "least_change_taken_as_resolved": "26%"}, "refractive index": {"bar": "missed, with an error in a change of 4.1% among films, against a bar of 3.5% and 19% for predicting no change", "least_change_taken_as_resolved": "7%"}, "dielectric constant κ": {"bar": "missed, with an error in a change of 37% (45% among films), against a bar of 15% and 90% for predicting no change", "least_change_taken_as_resolved": "45%"}, "Tauc gap": {"bar": "missed, with an error in a change of 23%, against a bar of 9% and 39% for predicting no change", "least_change_taken_as_resolved": "26%"}, "mean bond length": {"bar": "missed, with an error in a change of 2.7% among films, against a bar of 2% and 22% for predicting no change", "least_change_taken_as_resolved": "4%"}, "mean coordination number": {"bar": "missed, with an error in a change of 13% (15% among films), against a bar of 10% and 69% for predicting no change", "least_change_taken_as_resolved": "17%"}}}, "atoms_in_the_cell": {"Al": 14, "N": 22, "O": 40, "Si": 26}, "density_g_per_cm3": 2.852, "youngs_modulus_gpa": 158.558, "mean_coordination": 4.175, "mean_bond_length_angstrom": 1.743, "formation_energy_ev_per_atom": -2.279, "static_dielectric_constant": 7.142, "refractive_index": 1.739, "tauc_gap_ev": 5.519, "bulk_modulus_gpa": 101.702, "shear_modulus_gpa": 63.927, "electronic_dielectric_constant": 2.968, "hse06_gap_between_levels_at_gamma_ev": 4.599, "failures": [], "structure_from_the_learned_potential": {"cubic_cell_side_angstrom": 10.63, "positions_angstrom": {"Al": [[0.711, 9.869, 2.648], [6.079, 0.184, 3.146], [0.545, 6.569, 2.423], [6.423, 3.403, 3.989], [2.498, 1.545, 6.814], [3.083, 5.284, 0.027], [4.043, 4.159, 5.546], [9.088, 10.243, 0.844], [10.128, 2.616, 9.316], [10.059, 7.89, 0.409], [8.646, 0.405, 3.866], [6.231, 1.164, 5.528], [0.828, 3.52, 6.061], [10.393, 2.08, 1.806]], "N": [[9.771, 4.371, 9.744], [0.043, 9.748, 7.394], [0.815, 8.309, 1.544], [1.85, 6.668, 3.701], [3.406, 4.018, 9.161], [5.102, 10.451, 4.777], [5.252, 7.584, 5.859], [3.387, 5.625, 6.795], [7.183, 7.135, 3.703], [9.735, 3.741, 2.053], [9.742, 6.102, 3.624], [2.118, 10.474, 1.624], [9.855, 0.359, 2.442], [4.96, 2.484, 5.185], [7.434, 10.567, 0.103], [6.144, 8.233, 1.245], [5.878, 5.474, 7.887], [4.567, 6.595, 3.035], [2.134, 9.131, 9.531], [7.161, 1.485, 3.973], [5.782, 5.021, 5.162], [10.294, 6.119, 0.74]], "O": [[1.195, 2.479, 9.617], [3.209, 4.372, 4.037], [5.712, 3.995, 2.477], [10.136, 9.554, 10.151], [7.608, 3.599, 6.888], [5.447, 2.825, 8.018], [3.117, 1.296, 8.383], [3.771, 1.564, 2.952], [9.064, 8.257, 5.31], [8.023, 4.096, 4.135], [7.49, 9.7, 3.185], [7.57, 2.419, 9.286], [2.616, 3.306, 6.484], [10.488, 7.41, 9.179], [1.445, 2.321, 1.984], [7.2, 2.464, 1.184], [0.794, 4.598, 7.468], [5.289, 0.057, 1.628], [4.883, 9.726, 9.787], [10.566, 3.637, 4.642], [3.45, 1.94, 0.337], [4.197, 7.542, 8.501], [0.694, 9.183, 4.331], [7.677, 5.082, 0.904], [2.382, 5.341, 1.635], [5.683, 3.937, 10.361], [3.973, 9.683, 7.22], [0.884, 7.693, 6.144], [4.575, 6.102, 0.309], [9.468, 1.627, 0.152], [3.509, 8.218, 1.084], [2.675, 0.805, 5.286], [7.004, 0.973, 7.04], [8.738, 8.457, 1.443], [0.731, 1.761, 6.585], [8.108, 6.058, 6.074], [1.777, 5.752, 9.431], [9.462, 1.576, 8.053], [9.54, 0.154, 5.469], [3.103, 8.724, 4.917]], "Si": [[6.505, 3.953, 1.114], [10.424, 8.939, 5.829], [10.148, 0.707, 6.92], [7.001, 2.38, 7.786], [2.375, 4.822, 7.867], [5.177, 4.181, 8.864], [4.752, 7.242, 1.435], [2.789, 2.342, 9.555], [7.748, 1.574, 10.621], [8.599, 6.8, 4.677], [3.78, 9.091, 8.757], [9.51, 4.376, 3.641], [0.141, 5.76, 9.7], [2.192, 9.046, 0.742], [0.505, 9.028, 8.903], [3.072, 5.663, 3.129], [7.387, 8.228, 2.405], [4.687, 6.612, 7.246], [6.913, 5.039, 6.505], [1.778, 7.867, 4.792], [2.726, 1.407, 1.711], [4.432, 9.119, 5.719], [5.669, 6.589, 4.379], [9.267, 4.728, 0.768], [3.978, 1.254, 4.502], [5.905, 9.803, 0.439]]}}, "structure_relaxed_by_dft": {"cubic_cell_side_angstrom": 10.618, "positions_angstrom": {"Al": [[0.721, 9.852, 2.644], [6.066, 0.191, 3.133], [0.569, 6.533, 2.402], [6.409, 3.391, 4.003], [2.499, 1.55, 6.813], [3.059, 5.287, 0.028], [4.037, 4.162, 5.546], [9.095, 10.246, 0.83], [10.111, 2.617, 9.309], [10.054, 7.882, 0.415], [8.637, 0.406, 3.858], [6.234, 1.15, 5.519], [0.814, 3.514, 6.06], [10.392, 2.076, 1.805]], "N": [[9.735, 4.366, 9.718], [0.035, 9.741, 7.383], [0.835, 8.29, 1.541], [1.844, 6.659, 3.709], [3.4, 4.024, 9.146], [5.092, 10.439, 4.766], [5.257, 7.58, 5.851], [3.396, 5.624, 6.782], [7.185, 7.118, 3.691], [9.721, 3.731, 2.043], [9.74, 6.084, 3.615], [2.126, 10.466, 1.617], [9.853, 0.358, 2.438], [4.954, 2.481, 5.196], [7.434, 10.546, 0.083], [6.146, 8.218, 1.236], [5.884, 5.472, 7.882], [4.564, 6.586, 3.032], [2.139, 9.12, 9.512], [7.152, 1.487, 3.964], [5.779, 5.016, 5.159], [10.277, 6.108, 0.733]], "O": [[1.192, 2.493, 9.609], [3.201, 4.363, 4.037], [5.69, 3.968, 2.489], [10.14, 9.544, 10.142], [7.596, 3.582, 6.87], [5.434, 2.827, 8.015], [3.108, 1.293, 8.385], [3.782, 1.561, 2.953], [9.049, 8.252, 5.297], [8.01, 4.085, 4.127], [7.481, 9.694, 3.18], [7.56, 2.427, 9.276], [2.608, 3.317, 6.501], [10.47, 7.4, 9.157], [1.453, 2.326, 2.0], [7.192, 2.45, 1.184], [0.781, 4.614, 7.453], [5.281, 0.053, 1.616], [4.887, 9.722, 9.766], [10.548, 3.612, 4.634], [3.454, 1.954, 0.343], [4.2, 7.537, 8.493], [0.691, 9.17, 4.33], [7.652, 5.069, 0.913], [2.348, 5.362, 1.638], [5.66, 3.915, 10.362], [3.971, 9.68, 7.21], [0.882, 7.687, 6.152], [4.561, 6.085, 0.31], [9.458, 1.617, 0.156], [3.524, 8.219, 1.072], [2.66, 0.819, 5.278], [6.988, 0.96, 7.04], [8.74, 8.459, 1.444], [0.729, 1.762, 6.583], [8.109, 6.046, 6.067], [1.765, 5.747, 9.428], [9.444, 1.577, 8.049], [9.522, 0.163, 5.463], [3.099, 8.72, 4.919]], "Si": [[6.484, 3.933, 1.125], [10.409, 8.934, 5.823], [10.131, 0.708, 6.915], [6.984, 2.372, 7.78], [2.375, 4.813, 7.839], [5.176, 4.188, 8.863], [4.754, 7.232, 1.433], [2.789, 2.355, 9.55], [7.734, 1.567, 10.602], [8.601, 6.787, 4.668], [3.776, 9.085, 8.747], [9.497, 4.364, 3.63], [0.124, 5.752, 9.673], [2.199, 9.035, 0.737], [0.506, 9.01, 8.888], [3.065, 5.662, 3.137], [7.388, 8.219, 2.399], [4.693, 6.613, 7.238], [6.91, 5.032, 6.498], [1.779, 7.855, 4.799], [2.733, 1.409, 1.714], [4.436, 9.113, 5.712], [5.67, 6.583, 4.376], [9.243, 4.722, 0.763], [3.975, 1.256, 4.507], [5.908, 9.787, 0.429]]}}, "run_times": ["melt and quench on the learned potential PET-MAD-S 1.6 (with VASP's single points, to correct its pressure), 6 runs (97 to 102 atoms): 5,309 to 6,424 s each on 4 vCPUs (AMD EPYC).", "r²SCAN+rVV10 relaxation in VASP, 6 runs (97 to 102 atoms): 246 to 646 s each on 16 vCPUs (AMD EPYC).", "r²SCAN response to a field in VASP, 4 runs (97 to 102 atoms): 737 to 1,071 s each on 16 vCPUs (AMD EPYC).", "r²SCAN+rVV10 force constants in VASP, 4 runs (97 to 102 atoms): 348 to 717 s each on 16 vCPUs (AMD EPYC, Intel Xeon).", "r²SCAN+rVV10 elastic constants in VASP, 6 runs (97 to 102 atoms): 545 to 741 s each on 16 vCPUs (AMD EPYC, Intel Xeon).", "HSE06 levels in VASP, 4 runs (97 to 102 atoms): 105 to 130 s each on 16 vCPUs (AMD EPYC).", "r²SCAN optical spectrum in VASP, 4 runs (97 to 102 atoms): 388 to 461 s each on 16 vCPUs (AMD EPYC, Intel Xeon)."]}